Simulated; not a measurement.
{"formula": "BaAg3Ga2", "space_group": "P6/mmm", "property": "plasma frequency and Fermi velocity", "method": {"name": "r²SCAN", "program": "The DFT code and BoltzTraP2 26.3.1", "known_error": "In our tests on 28 metals, its plasma frequencies missed the measured ones by 13% in the median and were mostly too high, most of all in the magnets Fe and FeSn, at 1.7 and 2.6 times the measured."}, "notes": ["BoltzTraP2 interpolated the bands from 330 irreducible k-points. The sums over the Fermi surface are at 300 K, without spin–orbit coupling. The plasma frequency is Drude's, unscreened. All electrons are taken to have one mean free path λ, which isn't calculated. Correlations that make electrons heavier are left out."], "structure": {"cell": {"a": 5.97, "c": 4.291}, "sites": [["Ba", "1a", 0, 0, 0], ["Ag", "3g", 0.5, 0, 0.5], ["Ga", "2c", "1/3", "2/3", 0]], "relaxed_in": "r²SCAN", "starting_structure": "a calculated one from the Alexandria database"}, "values": {"plasma_frequency_eV": 5.08, "rms_fermi_velocity_1e5_m_per_s": 5.79, "resistivity_times_mean_free_path_1e-16_ohm_m2": 12.9, "lowest_plasma_frequency_eV": 4.16, "highest_plasma_frequency_eV": 6.54, "resistivity_times_mean_free_path_along_best_axis_1e-16_ohm_m2": 8.98, "resistivity_times_mean_free_path_along_worst_axis_1e-16_ohm_m2": 16.4}, "ground_state": {"method": "r²SCAN", "program": "dft", "energy_above_hull_meV_per_atom": 89, "magnetic_order": "none"}, "notes_on_the_results": {"notes": ["The plasma frequency is 4.16 eV in the ab plane and 6.54 along c, with a root mean square of 5.08. On their own k-mesh, these sums have 0.65 states per eV and atom at the Fermi level.", "The resistivity times λ is 16.4 × 10⁻¹⁶ Ω m² in the ab plane and 8.98 along c, with a harmonic mean of 12.9.", "The remaining notes are on the crystal's structure and ground state.", "Another structure of this formula, one from Alexandria in space group Cmcm, lies 64 meV per atom below the crystal."]}, "run_times": {"this_property": ["r²SCAN single point with band energies, 2 runs (6 atoms, 441 k-points): 7 s (bands at 60 k-points) and 9 s (bands at 128 k-points) on 4 vCPUs.", "r²SCAN single point with band energies, 3 runs (6 atoms, 441 k-points): from 10 s (bands at 330 k-points) to 15 s (bands at 320 k-points) on 16 vCPUs (Intel Xeon), summing to 39 s.", "BoltzTraP2, band interpolation and Boltzmann transport, 3 runs (6 atoms, 5 bands): from 6 s (60 irreducible k-points) to 8 s (330 irreducible k-points) on 4 vCPUs (AMD EPYC), summing to 22 s.", "Together these used 13 vCPU-minutes."]}}